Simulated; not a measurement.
{"formula": "C15H14O5", "space_group": "P2_1", "property": "spin–orbit splittings at the band edges", "method": {"name": "r²SCAN with spin–orbit coupling", "program": "dft", "known_error": "In our tests on 11 semiconductors with no atom heavier than tellurium, r²SCAN's split-off energies were typically 5% under the measured ones (in Carrier and Wei, arXiv:cond-mat/0403409), while its gaps are usually too narrow, and its spin splittings have had only one test against measurement (Sakano et al., arXiv:1205.3005)."}, "notes": ["The bands, and so the gap, were made self-consistent with spin–orbit coupling, with no atom moved.", "Coordinates of k are in the reciprocal axes of the conventional cell.", "The remaining notes are on the crystal's structure and ground state.", "In a crystal of molecules, the gap in r²SCAN+rVV10 was typically 35 to 45% narrower than by G₀W₀ in our tests."], "structure": {"cell": {"a": 9.709, "b": 6.066, "c": 11.378, "beta": 101}, "sites": [["C", "2a", 0.0526, 0, 0.1993], ["C", "2a", 0.0755, 0.214, 0.1794], ["C", "2a", 0.0848, 0.4403, 0.8703], ["C", "2a", 0.1322, 0.6484, 0.9377], ["C", "2a", 0.1482, 0.6252, 0.6188], ["C", "2a", 0.1469, 0.7527, 0.5171], ["C", "2a", 0.1938, 0.354, 0.2323], ["C", "2a", 0.2034, 0.7091, 0.732], ["C", "2a", 0.2004, 0.9663, 0.5279], ["C", "2a", 0.2118, 0.574, 0.8422], ["C", "2a", 0.2549, 0.9243, 0.7424], ["C", "2a", 0.2543, 0.0518, 0.6408], ["C", "2a", 0.3458, 0.4631, 0.8938], ["C", "2a", 0.4225, 0.3565, 0.345], ["C", "2a", 0.4269, 0.8739, 0.1329], ["H", "2a", 0.1075, 0.2767, 0.9068], ["H", "2a", 0.1052, 0.4598, 0.6104], ["H", "2a", 0.1244, 0.8889, 0.2536], ["H", "2a", 0.1036, 0.6849, 0.4296], ["H", "2a", 0.1818, 0.6577, 0.031], ["H", "2a", 0.1997, 0.0659, 0.4489], ["H", "2a", 0.2975, 0.99, 0.8307], ["H", "2a", 0.2971, 0.2175, 0.6499], ["H", "2a", 0.3715, 0.8747, 0.2071], ["H", "2a", 0.3695, 0.9698, 0.0582], ["H", "2a", 0.4003, 0.4757, 0.4109], ["H", "2a", 0.443, 0.706, 0.1045], ["H", "2a", 0.4606, 0.4414, 0.2734], ["H", "2a", 0.4988, 0.2347, 0.386], ["O", "2a", 0.0292, 0.8115, 0.9015], ["O", "2a", 0.1979, 0.5526, 0.2208], ["O", "2a", 0.2978, 0.2343, 0.2959], ["O", "2a", 0.3664, 0.365, 0.989], ["O", "2a", 0.4401, 0.479, 0.8227]], "relaxed_in": "r²SCAN+rVV10", "starting_structure": "a measured one from the Crystallography Open Database"}, "values": {"r²SCAN_gap_without_the_coupling_eV": 3.27, "r²SCAN_gap_with_the_coupling_eV": 3.27, "valence_top_at": "near k = (0.17, 0, −0.25)", "conduction_bottom_at": "Γ", "valence_spin_splitting_meV": 0, "conduction_spin_splitting_meV": 0, "conduction_spin_splitting_coefficient_α_eV_Å": "under 0.05"}, "ground_state": {"method": "r²SCAN+rVV10", "program": "dft", "energy_above_hull_meV_per_atom": 266, "magnetic_order": "none"}, "notes_on_the_results": {"notes": ["Without the coupling, neither edge is a threefold level that lies clear of the other bands, so no split-off energy is given.", "Spins at the valence edge: the band's two branches lie within 1 meV of each other. The edge lies 0.161 Å⁻¹ from Γ, where time reversal makes them meet, and 3.2 meV higher than the band there. That is more than the splitting, so the edge has been moved by something else, and no linear coefficient describes it.", "Spins at the conduction edge: the band's two branches lie within 1 meV of each other. Near Γ they have no splitting that is linear in k, or one with a coefficient under 0.05 eV Å."]}, "run_times": {"this_property": ["r²SCAN single point, 2 runs (68 atoms): 7 s (18 k-points) and 39 s (60 k-points) on 16 vCPUs.", "r²SCAN single point with band energies, 2 runs (68 atoms, 18 k-points): 39 s (bands at 25 k-points) and 46 s (bands at 48 k-points) on 16 vCPUs (Intel Xeon).", "r²SCAN+SOC single point with band energies (68 atoms, 18 k-points, with a search for the band edges over many further k-points): 6.0 min on 16 vCPUs (AMD EPYC).", "Together these used 2.2 vCPU-hours."]}}